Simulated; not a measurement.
{"formula": "C11H11Cl2N3O3", "space_group": "P-1", "property": "relaxed structure and formation energy", "method": {"name": "r²SCAN+rVV10", "program": "dft", "known_error": "On molecular and organic crystals with hydrogen in our tests, none with a Hubbard U, it put 14 formation energies 0.1 eV per atom below their measured enthalpies, and made volumes 5% too small, on average. Its competing phases and elements may have used any of our builds. Put on one zero, their energies agreed within 0.13 meV per atom in nine of ten, but about one magnetic run in fifty ended in another state."}, "notes": ["The hull is built from a list of measured and predicted phases of these elements, in the same method. Most of those were relaxed by a learned potential and then loosely by DFT, which in a few left the potential's cell as it was.", "The formation energy leaves out zero-point energy, which matters with so much hydrogen, and in our tests those of compounds rich in N–H bonds lay 0.06 to 0.19 eV per atom below their measured enthalpies.", "The cohesive energy is relative to free atoms, and not to free molecules.", "An organic compound can lie far above the hull and still keep, since its bonds change only over high barriers.", "The groups are judged by their atoms' distances, and leave out bonds to metals.", "A label such as C1 counts that element's sites, in the structure's order.", "The formation energy is relative to graphite, H₂ molecules, O₂ molecules, N₂ molecules and Cl₂ molecules.", "Our list of phases has no other structure of this formula, so none was compared.", "In a crystal of molecules, the gap in r²SCAN+rVV10 was typically 35 to 45% narrower than by G₀W₀ in our tests."], "structure": {"cell": {"a": 6.007, "b": 8.072, "c": 13.551, "alpha": 109.89, "beta": 98.4, "gamma": 93.55}, "sites": [["C", "2i", 0.0102, 0.2101, 0.1141], ["C", "2i", 0.109, 0.2836, 0.0489], ["C", "2i", 0.1331, 0.2368, 0.2156], ["C", "2i", 0.1729, 0.9288, 0.7451], ["C", "2i", 0.1784, 0.6536, 0.4612], ["C", "2i", 0.242, 0.8018, 0.334], ["C", "2i", 0.3032, 0.9592, 0.8558], ["C", "2i", 0.3218, 0.38, 0.0822], ["C", "2i", 0.347, 0.3351, 0.2513], ["C", "2i", 0.437, 0.4057, 0.1839], ["C", "2i", 0.4437, 0.2145, 0.5364], ["H", "2i", 0.0894, 0.5368, 0.3957], ["H", "2i", 0.1303, 0.1877, 0.3554], ["H", "2i", 0.0534, 0.7389, 0.4944], ["H", "2i", 0.1033, 0.881, 0.3553], ["H", "2i", 0.1737, 0.6832, 0.2643], ["H", "2i", 0.2713, 0.6118, 0.522], ["H", "2i", 0.2977, 0.9035, 0.9906], ["H", "2i", 0.3483, 0.1384, 0.5733], ["H", "2i", 0.3735, 0.8777, 0.3139], ["H", "2i", 0.3925, 0.4356, 0.03], ["H", "2i", 0.4364, 0.3543, 0.3305], ["O", "2i", 0.2526, -0.0117, 0.6844], ["O", "2i", 0.352, 0.261, 0.4635], ["O", "2i", 0.49, 0.0473, 0.8869], ["N", "2i", 0.0351, 0.1672, 0.2812], ["N", "2i", 0.2029, 0.8847, 0.9168], ["N", "2i", 0.3357, 0.7488, 0.4219], ["Cl", "2i", 0.0405, 0.7424, 0.0751], ["Cl", "2i", 0.3011, 0.4662, 0.7725]], "relaxed_in": "r²SCAN+rVV10", "before_relaxation": {"source": "a measured one from the Crystallography Open Database", "space_group": "P-1", "cell": {"a": 6.15, "b": 8.379, "c": 13.736, "alpha": 107.41, "beta": 99.3, "gamma": 95.03}, "sites": [["C", "2i", 0.0106, 0.2063, 0.1122], ["C", "2i", 0.106, 0.2805, 0.0475], ["C", "2i", 0.1339, 0.2291, 0.2111], ["C", "2i", 0.1638, 0.9373, 0.7496], ["C", "2i", 0.2024, 0.6555, 0.4647], ["C", "2i", 0.256, 0.7869, 0.3286], ["C", "2i", 0.2982, 0.9629, 0.8586], ["C", "2i", 0.3159, 0.3734, 0.0797], ["C", "2i", 0.3454, 0.3236, 0.2453], ["C", "2i", 0.4317, 0.3937, 0.1783], ["C", "2i", 0.4352, 0.213, 0.5381], ["H", "2i", 0.101, 0.5694, 0.4097], ["H", "2i", 0.115, 0.175, 0.333], ["H", "2i", 0.119, 0.7331, 0.5048], ["H", "2i", 0.143, 0.857, 0.3443], ["H", "2i", 0.191, 0.6847, 0.2733], ["H", "2i", 0.288, 0.604, 0.5089], ["H", "2i", 0.288, 0.907, 0.9788], ["H", "2i", 0.335, 0.149, 0.572], ["H", "2i", 0.371, 0.846, 0.3073], ["H", "2i", 0.38, 0.42, 0.035], ["H", "2i", 0.435, 0.335, 0.3129], ["O", "2i", 0.2407, 0.0002, 0.6915], ["O", "2i", 0.3438, 0.2471, 0.4622], ["O", "2i", 0.4809, 0.0469, 0.8874], ["N", "2i", 0.0382, 0.1573, 0.2761], ["N", "2i", 0.2002, 0.8875, 0.9188], ["N", "2i", 0.3508, 0.7458, 0.4206], ["Cl", "2i", 0.045, 0.7436, 0.0746], ["Cl", "2i", 0.3056, 0.4862, 0.7799]]}}, "values": {"formation_energy_eV_per_atom": -0.303, "energy_above_hull_meV_per_atom": 257, "cohesive_energy_eV_per_atom": 4.84, "band_gap_eV": 2.77, "gap_is_direct": false, "least_direct_gap_eV": 2.93, "density_g_per_cm3": 1.66, "volume_Å3_per_atom": 10.11, "magnetic_order": "none", "covalent_groups_of_non_metals_per_formula_unit": {"C8H4Cl2N2O2": 1, "C3H7NO": 1}, "dimensions_of_bonding": 0, "is_polar": false, "nearest_neighbours_Å": {"H–N": 1.03, "C–H": 1.08, "C–O": 1.22, "C–N": 1.33, "C–C": 1.38, "C–Cl": 1.72}, "neighbours": {"C1 and C3": "1 N at 1.38 Å and 2 C at 1.39 to 1.40 Å", "C2 and C10": "2 C at 1.38 to 1.40 Å (122° apart) and 1 Cl at 1.72 to 1.73 Å", "C4 and C7": "1 O at 1.22 to 1.23 Å, 1 N at 1.36 Å and 1 C at 1.52 Å", "C5 and C6": "3 H at 1.09 to 1.10 Å and 1 N at 1.45 Å", "C8 and C9": "1 H at 1.08 Å and 2 C at 1.38 to 1.39 Å (C–C–C 119°)", "C11": "1 H at 1.10 Å, 1 O at 1.24 Å and 1 N at 1.33 Å (O–C–N 124°)", "H1, H3, H4, H5, H6, H8, H9, H10 and H11": "1 C at 1.08 to 1.10 Å", "H2": "1 N at 1.04 Å, facing 1 O at 1.74 Å (N–H···O 161°)", "H7": "1 N at 1.03 Å, facing 1 O at 1.85 Å (N–H···O 169°)", "O1, O2 and O3": "1 C at 1.22 to 1.24 Å", "N1 and N2": "1 H at 1.03 to 1.04 Å and 2 C at 1.36 to 1.38 Å (C–N–C 124 to 125°)", "N3": "3 C (1 at 1.33 and 2 at 1.45 Å)", "Cl1 and Cl2": "1 C at 1.72 to 1.73 Å"}, "lowest_mixture_of_other_formulas": [{"formula": "NH4Cl", "space_group": "P-43m", "share_of_atoms": 0.4, "formation_energy_eV_per_atom": -0.706, "structure_is_from": "the Materials Project"}, {"formula": "C", "share_of_atoms": 0.317}, {"formula": "NH4HCO3", "space_group": "Pccn", "share_of_atoms": 0.167, "formation_energy_eV_per_atom": -0.965, "structure_is_from": "the Materials Project"}, {"formula": "C3H3O3N3", "space_group": "C2/c", "share_of_atoms": 0.067, "formation_energy_eV_per_atom": -0.711, "structure_is_from": "the Materials Project"}, {"formula": "CO2", "space_group": "Pa-3", "share_of_atoms": 0.05, "formation_energy_eV_per_atom": -1.384, "structure_is_from": "the Materials Project"}], "energy_above_that_mixture_meV_per_atom": 257}, "measured": ["The calculation began from the structure of COD 2101522 (Kubicki et al., Acta Crystallographica B, 1996, doi:10.1107/S0108768195011773)."], "notes_on_the_results": {"notes": ["DFT reaches this structure both by itself and after a learned potential has taken the relaxation's first steps. No distortion of lower symmetry was looked for, except any that an order of spins or orbitals brings, so the crystal may be unstable against one.", "Its volume ends 8% smaller than in the measured structure from which it began. The calculation leaves out thermal and zero-point expansion.", "The strongest bonds, judged by their lengths, form separate C₈H₄O₂N₂Cl₂ and C₃H₇ON groups, and the shortest contact between those is H–O at 1.74 Å. Between atoms other than H it is O–N at 2.73 Å.", "No moments survive from a start with parallel spins.", "The band gap is indirect, from Γ to the zone-boundary point k = (0.5, 0, −0.5). The least direct gap lies at Γ. Here k is in the reciprocal axes of the conventional cell."]}, "run_times": {"relaxation_and_ground_state": ["The learned potential PET-MAD, first guess at the structure, which DFT may not use (60 atoms): 48 s on 4 vCPUs (AMD EPYC).", "r²SCAN+rVV10 single point, 2 runs (60 atoms, 20 k-points, spin-polarised): 19 s each on 16 vCPUs (AMD EPYC).", "r²SCAN+rVV10 relaxation, 5 runs (60 atoms): from 10 s (12 k-points, 2 steps) to 45 s (20 k-points, 13 steps) on 16 vCPUs (AMD EPYC), summing to 1.9 min.", "r²SCAN+rVV10 single point with band energies, 3 runs (60 atoms, 20 k-points): from 12 s (bands at 29 k-points) to 36 s (bands at 110 k-points) on 16 vCPUs, summing to 64 s.", "Together these used 61 vCPU-minutes."]}}